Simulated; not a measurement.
{"formula": "SrMnSbF", "space_group": "P4/nmm", "property": "surface energy and band edges", "of": {"face": "(1 0 1)", "termination": "Sr, with MnF at 0.54 Å beneath it as cut"}, "method": {"name": "r²SCAN on a slab, with HSE06 for the band edges that are marked so", "program": "dft", "known_error": "Magnets with a gap are untested, and on ten faces of other crystals ionisation energies were on average 0.8 eV too low in r²SCAN and 0.4 eV off in HSE06, and up to 1.7 and 1.1 too low."}, "notes": ["The slab was started in the crystal's magnetic order, and no other was tried at the face.", "The band edges are the crystal's own, and leave out the face's states in the gap.", "The moments are sizes, for each element's outermost atoms, however deep those lie. Each is within a sphere whose radius is about 0.4 of its atom's shortest bond, so a change in that bond at the face changes the value by that alone.", "The cut breaks 8.9 Sr–Sb (3.53 Å), 4.4 Mn–Sb (2.74 Å) and 4.4 Sr–F (2.52 Å) bonds per nm², besides 4.4 Mn–Mn (3.05 Å) contacts, for the two new faces together.", "The slab's atoms weren't shaken in DFT, so any distortion that orders the orbitals at the face may have been missed. In our tests with a U on six faces whose ions have a choice of orbitals, shaking lowered two surface energies, by 12 and 23%.", "The slab is bare and stoichiometric. A learned potential (PET-OMat) chose its cut and starting positions, from which r²SCAN relaxed it, with its middle held. A reconstruction may have been missed.", "The values leave out spin–orbit coupling.", "The remaining notes are on the crystal's structure and ground state.", "r²SCAN can choose the wrong magnetic order, or give one to a crystal that really has none."], "caution": "Some of these results are doubtful; see the notes after them.", "values": {"surface_energy_J_per_m2": 0.7, "ionisation_energy_eV": 2.85, "electron_affinity_eV": 1.96, "ionisation_energy_hse06_eV": 3.12, "electron_affinity_hse06_eV": 1.66, "gap_at_face_eV": 0.76, "filled_surface_states_above_valence_top_eV": 0.13, "tensile_surface_stress_averaged_over_directions_N_per_m": -0.2, "outer_atoms_move_out_from_slab_middle_A": {"Sr": -0.37}, "moment_within_spheres_of_topmost_atoms_μB": {"Mn": 4.2}, "their_moment_within_spheres_in_the_crystal_μB": {"Mn": 4.12}}, "structure": {"origin_choice": 2, "cell": {"a": 4.319, "c": 9.483}, "sites": [["Sr", "2c", 0.25, 0.25, 0.3639], ["Mn", "2a", 0.75, 0.25, 0], ["Sb", "2c", 0.25, 0.25, 0.8222], ["F", "2b", 0.75, 0.25, 0.5]], "relaxed_in": "r²SCAN", "starting_structure": "a calculated one from the Materials Project", "slab": {"atoms": 40, "thickness_A": 19.7, "surface_cell": {"a": 4.32, "b": 10.42, "gamma": 90.0}}}, "ground_state": {"method": "r²SCAN", "program": "dft", "energy_above_hull_meV_per_atom": 0, "magnetic_order": "antiferromagnetic"}, "notes_on_the_results": {"notes": ["Those differ slightly, which adds to the error of any difference between the runs, and can by itself fail a check.", "Another cut of this face gives 0.74 J/m².", "The remaining notes are on the crystal's structure and ground state.", "Without a U, the gap in r²SCAN of a compound with moments on an open d shell can be several times too narrow."]}, "run_times": {"this_property": ["The learned potential PET-OMat, first guess at the structure, which DFT may not use (8 atoms): 8 s on 4 vCPUs (AMD EPYC).", "The learned potential PET-OMat, screening and relaxations of candidate slabs, 5 runs (at most 96 atoms): from 21 s (1 face) to 2.3 min (12 faces) on 16 vCPUs (AMD EPYC), summing to 5.0 min.", "r²SCAN single point, 2 runs (48 atoms, spin-polarised, cell with vacuum): 3.9 min (25 k-points) and 13 min (81 k-points) on 16 vCPUs (AMD EPYC).", "r²SCAN single point, 5 runs (spin-polarised): from 33 s (8 atoms, 180 k-points) to 74 s (24 atoms, 8 k-points, cell with vacuum) on 4 vCPUs (Intel Xeon), summing to 4.0 min.", "r²SCAN single point, 12 runs (spin-polarised): from 13 s (24 atoms, 8 k-points, cell with vacuum) to 2.2 min (48 atoms, 15 k-points, cell with vacuum) on 16 vCPUs, summing to 7.2 min.", "r²SCAN relaxation in a fixed cell, 8 runs (spin-polarised, cell with vacuum): from 30 s (24 atoms, 18 k-points, 5 steps) to 3.2 min (40 atoms, 18 k-points, 5 steps) on 16 vCPUs, summing to 14 min.", "r²SCAN single point with band energies, 4 runs (spin-polarised, cell with vacuum): from 82 s to 6.7 min (both of those: 40 atoms, 21 k-points, bands at 21 k-points) on 16 vCPUs, summing to 14 min.", "r²SCAN single point with band energies, 2 runs (8 atoms, bands at 1 k-point, spin-polarised): 18 s (75 k-points) and 22 s (147 k-points) on 4 vCPUs (Intel Xeon).", "HSE06 single point with band energies (8 atoms, 75 k-points, bands at 1 k-point, spin-polarised): 15 s on 16 vCPUs (AMD EPYC).", "HSE06 single point, 4 runs (spin-polarised, cell with vacuum): from 80 s to 4.2 min (both of those: 24 atoms, 8 k-points) on 16 vCPUs, summing to 13 min.", "Together these used 19 vCPU-hours.", "These runs were for 5 cuts of its faces together."]}}